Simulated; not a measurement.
{"formula": "LiZnSb", "space_group": "F-43m", "property": "piezoelectric response", "method": {"name": "r²SCAN, from the Berry phases and stresses of strained cells, the Born charges and the vibrations at Γ, at 0 K", "program": "dft", "known_error": "In our tests of r²SCAN on three crystals like wurtzite, d₃₃ was 2 to 20% from the measured one, and a soft crystal's coefficients, or those whose electrons' and atoms' parts largely cancel, can be much further off."}, "notes": ["The coefficients are the independent ones of one domain, in Voigt's notation, with x along a and y in the plane of a and b. e is for a held strain, and d for a free crystal. Both change sign in the inverted crystal.", "The values leave out spin–orbit coupling.", "The remaining notes are on the crystal's structure and ground state.", "The gap in r²SCAN is typically 20 to 30% too narrow, by our tests.", "With spin–orbit coupling a gap in r²SCAN is usually too narrow, so it needn't be nearer the real one than the gap without."], "caution": "Some of these results are doubtful; see the notes after them.", "structure": {"cell": {"a": 6.344}, "sites": [["Li", "4a", 0, 0, 0], ["Zn", "4b", 0.5, 0.5, 0.5], ["Sb", "4c", 0.25, 0.25, 0.25]], "relaxed_in": "r²SCAN", "starting_structure": "a calculated one from the Materials Cloud three-dimensional crystals database, as copied in the data set Massive Atomic Diversity"}, "values": {"largest_longitudinal_e_C_per_m2": 0.81, "largest_longitudinal_d_pC_per_N": 10.8, "largest_shear_d_pC_per_N": 18.7, "size_of_hydrostatic_d_pC_per_N": 0.0, "largest_longitudinal_g_mV_m_per_N": 62.0, "largest_thickness_coupling_k2_percent": 4.0, "largest_shear_thickness_coupling_k2_percent": 7.5, "largest_clamped_film_e31f_C_per_m2": 0.7, "largest_harvesting_figure_GPa": 3.0, "e_C_per_m2": {"e14": 0.7}, "d_pC_per_N": {"d14": 18.7}, "elastic_constants_GPa": {"C11": 80.4, "C12": 31.0, "C44": 37.5}}, "ground_state": {"method": "r²SCAN", "program": "dft", "energy_above_hull_meV_per_atom": 10, "magnetic_order": "none"}, "notes_on_the_results": {"notes": ["The longitudinal e is largest in size along [111], at +0.81 C/m². Of that, +0.54 comes from the electrons with the atoms held, and +0.27 from the atoms' shifts, to which the vibration at 291 cm⁻¹ (96% Li, by kinetic energy) gives +0.46.", "A plate's most nearly longitudinal thickness vibration has a coupling k² of up to 4.0%, with the plate's normal along [111]. Along it, the static permittivity with the cell held is 18.2, and the stiffness against stretching is 97 GPa. A shear thickness vibration's k² is up to 7.5%, with the normal along [110]. Its motion is along (x, y, z) = (0.00, 0.00, 1.00), with an e of 0.70 C/m² in size and a stiffness at zero field of 37.5 GPa. The static permittivity along that normal is 18.2.", "In a film that its substrate holds in the plane, the transverse coefficient e₃₁,f, which is the charge on its faces for a stretch in the plane, is up to 0.70 C/m² in size, with the film's normal along [001]. With that normal, e₃₁,f is −0.70 C/m² for a stretch along (x, y, z) = (0.71, −0.71, 0.00), against +0.70 for one across that. Of the −0.70, −0.47 comes from the electrons with the atoms held, and −0.23 from the atoms' shifts, to which the vibration at 291 cm⁻¹ (96% Li, by kinetic energy) gives −0.40. The harvesting figure e₃₁,f²/ε is up to 3.0 GPa, with the normal along [001], where the film's relative permittivity is 18.2.", "In size, the largest longitudinal d is 10.8 pC/N, along [111]. The largest voltage coefficient g of a plate with electrodes on its faces, which is d over the free crystal's permittivity, both along its normal, is 62.0 mV m/N, along [111]. The largest shear coefficient of any cut is 18.7 pC/N in size, with the field along [001], and the shear in the plane normal to the field. The crystal isn't polar, so an equal pressure on all sides gives no polarisation.", "A run warned that its k-mesh is coarse for the Berry phase, since the states at two neighbouring points overlap by only 0.75. So e and the figures that follow from it may be off, by an amount that we haven't tested.", "The remaining notes are on the crystal's structure and ground state.", "The crystal lies 10 meV per atom above another structure of this formula, one from Alexandria in space group F-43m too but with its atoms arranged differently.", "Another structure of this formula, one from the Materials Project in space group P6_3mc, lies 6 meV per atom below the crystal."]}, "run_times": {"this_property": ["r²SCAN DFPT Γ-point phonons, permittivity and Born charges with their ground state (3 atoms, 7×7×7 k-mesh, 13×13×13 k-mesh for the density and further k-points of its own for the field's response): 19 s on 4 vCPUs (AMD EPYC 9R45).", "r²SCAN single point with Berry-phase polarisation, 3 runs (3 atoms, 8×8×8 k-mesh): 3 to 12 s each on 4 vCPUs, summing to 25 s.", "Together these used 2.9 vCPU-minutes."]}}